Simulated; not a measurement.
{"formula": "Al2SiO4F2", "space_group": "Pnma", "property": "infrared spectrum", "method": {"name": "r²SCAN, from the harmonic vibrations at Γ and the Born charges", "program": "dft", "known_error": "In our tests of r²SCAN on 200 measured infrared and Raman lines of 41 crystals, half of the frequencies were within 1.6% and nine in ten within 7%, soft ones worst, but no intensity was compared with a measurement."}, "notes": ["By symmetry, the optical modes are 15Ag + 12B1g + 15B2g + 12B3g, seen in Raman spectra alone; 14B1u + 11B2u + 14B3u, seen in infrared spectra alone; and 12Au, seen in neither.", "Only a few kinds of bond are examined in naming a mode's motion, so it may also stretch others.", "The lines are at their harmonic, transverse frequencies. Stability away from Γ wasn't calculated. Intensities are areas, averaged over directions and for a mole of the formula as it's written. A relative one has the largest as 100, and is null where symmetry forbids the line. Brackets give the direction of the field that is absorbed. Only the main shares of the kinetic energy are given.", "The remaining notes are on the crystal's structure and ground state.", "The gap in r²SCAN is typically 20 to 30% too narrow, by our tests."], "caution": "Some of these results are doubtful; see the notes after them.", "values": {"infrared_active_lines": 39, "strongest_line_cm-1": 865, "its_intensity_km_per_mol": 798, "total_intensity_km_per_mol": 6080, "highest_polar_longitudinal_frequency_cm-1": 1052, "lines": [{"frequency_cm-1": 154, "symmetry": "Ag", "relative_intensity": null, "raman_active": true, "kinetic_energy": "F 81%"}, {"frequency_cm-1": 166, "symmetry": "B1g", "relative_intensity": null, "raman_active": true, "kinetic_energy": "F 83%"}, {"frequency_cm-1": 173, "symmetry": "Au", "relative_intensity": null, "raman_active": false, "kinetic_energy": "F 81%, Al 15%"}, {"frequency_cm-1": 179, "symmetry": "B1u (∥ c)", "relative_intensity": 1, "raman_active": false, "kinetic_energy": "F 73%, O 24%"}, {"frequency_cm-1": 182, "symmetry": "B2u (∥ b)", "relative_intensity": 0, "raman_active": false, "kinetic_energy": "F 50%, Al 29%, O 20%"}, {"frequency_cm-1": 189, "symmetry": "B3g", "relative_intensity": null, "raman_active": true, "kinetic_energy": "F 50%, Al 32%, O 17%"}, {"frequency_cm-1": 191, "symmetry": "Au", "relative_intensity": null, "raman_active": false, "kinetic_energy": "O 44%, Al 36%"}, {"frequency_cm-1": 215, "symmetry": "B3u (∥ a)", "relative_intensity": 0, "raman_active": false, "kinetic_energy": "O 62%, Si 21%, Al 17%"}, {"frequency_cm-1": 235, "symmetry": "B2g", "relative_intensity": null, "raman_active": true, "kinetic_energy": "O 41%, F 40%"}, {"frequency_cm-1": 240, "symmetry": "Ag", "relative_intensity": null, "raman_active": true, "kinetic_energy": "O 38%, Si 31%, Al 22%"}, {"frequency_cm-1": 242, "symmetry": "Au", "relative_intensity": null, "raman_active": false, "kinetic_energy": "F 52%, Al 23%, O 19%"}, {"frequency_cm-1": 245, "symmetry": "B3g", "relative_intensity": null, "raman_active": true, "kinetic_energy": "F 51%, Al 25%, O 15%"}, {"frequency_cm-1": 250, "symmetry": "B1g", "relative_intensity": null, "raman_active": true, "kinetic_energy": "F 64%, O 26%"}, {"frequency_cm-1": 265, "symmetry": "B2g", "relative_intensity": null, "raman_active": true, "kinetic_energy": "F 62%, O 21%"}, {"frequency_cm-1": 267, "symmetry": "B3u (∥ a)", "relative_intensity": 5, "raman_active": false, "kinetic_energy": "F 71%, O 17%"}, {"frequency_cm-1": 268, "symmetry": "Ag", "relative_intensity": null, "raman_active": true, "kinetic_energy": "O 61%, F 17%"}, {"frequency_cm-1": 277, "symmetry": "B2g", "relative_intensity": null, "raman_active": true, "kinetic_energy": "O 56%, Si 16%"}, {"frequency_cm-1": 286, "symmetry": "Ag", "relative_intensity": null, "raman_active": true, "kinetic_energy": "F 69%, Al 25%"}, {"frequency_cm-1": 288, "symmetry": "B3g", "relative_intensity": null, "raman_active": true, "kinetic_energy": "O 44%, F 28%, Al 17%"}, {"frequency_cm-1": 290, "symmetry": "B1g", "relative_intensity": null, "raman_active": true, "kinetic_energy": "Al 67%, F 22%"}, {"frequency_cm-1": 294, "symmetry": "B2u (∥ b)", "relative_intensity": 6, "raman_active": false, "kinetic_energy": "F 43%, Al 37%"}, {"frequency_cm-1": 295, "symmetry": "B1u (∥ c)", "relative_intensity": 1, "raman_active": false, "kinetic_energy": "F 75%"}, {"frequency_cm-1": 297, "symmetry": "Au", "relative_intensity": null, "raman_active": false, "kinetic_energy": "F 58%, Al 32%"}, {"frequency_cm-1": 307, "symmetry": "Au", "relative_intensity": null, "raman_active": false, "kinetic_energy": "O 44%, Al 41%"}, {"frequency_cm-1": 307, "symmetry": "B3u (∥ a)", "relative_intensity": 6, "raman_active": false, "kinetic_energy": "F 65%, O 21%"}, {"frequency_cm-1": 311, "symmetry": "B1u (∥ c)", "relative_intensity": 0, "raman_active": false, "kinetic_energy": "O 70%"}, {"frequency_cm-1": 317, "symmetry": "B1g", "relative_intensity": null, "raman_active": true, "kinetic_energy": "O 40%, Al 30%, Si 16%"}, {"frequency_cm-1": 331, "symmetry": "B2u (∥ b)", "relative_intensity": 8, "raman_active": false, "kinetic_energy": "Al 35%, F 34%, O 28%"}, {"frequency_cm-1": 333, "symmetry": "Ag", "relative_intensity": null, "raman_active": true, "kinetic_energy": "O 56%, F 21%, Si 16%"}, {"frequency_cm-1": 335, "symmetry": "B2g", "relative_intensity": null, "raman_active": true, "kinetic_energy": "O 59%, F 27%"}, {"frequency_cm-1": 341, "symmetry": "B1u (∥ c)", "relative_intensity": 3, "raman_active": false, "kinetic_energy": "Al 39%, O 27%, F 19%"}, {"frequency_cm-1": 354, "symmetry": "B3g", "relative_intensity": null, "raman_active": true, "kinetic_energy": "F 52%, Al 25%"}, {"frequency_cm-1": 358, "symmetry": "B2g", "relative_intensity": null, "raman_active": true, "kinetic_energy": "O 33%, Si 31%, F 23%"}, {"frequency_cm-1": 366, "symmetry": "B2u (∥ b)", "relative_intensity": 5, "raman_active": false, "kinetic_energy": "O 46%, F 42%"}, {"frequency_cm-1": 370, "symmetry": "B1g", "relative_intensity": null, "raman_active": true, "kinetic_energy": "Al 40%, O 30%, F 25%"}, {"frequency_cm-1": 374, "symmetry": "B3g", "relative_intensity": null, "raman_active": true, "kinetic_energy": "Al 55%, O 32%"}, {"frequency_cm-1": 377, "symmetry": "B1u (∥ c)", "relative_intensity": 5, "raman_active": false, "kinetic_energy": "O 63%, Al 18%"}, {"frequency_cm-1": 381, "symmetry": "B2g", "relative_intensity": null, "raman_active": true, "kinetic_energy": "Al 38%, F 38%"}, {"frequency_cm-1": 386, "symmetry": "B3u (∥ a)", "relative_intensity": 20, "raman_active": false, "kinetic_energy": "O 66%, F 17%"}, {"frequency_cm-1": 403, "symmetry": "Ag", "relative_intensity": null, "raman_active": true, "kinetic_energy": "O 63%"}, {"frequency_cm-1": 421, "symmetry": "B3u (∥ a)", "relative_intensity": 3, "raman_active": false, "kinetic_energy": "O 52%, Al 27%"}, {"frequency_cm-1": 424, "symmetry": "B1g", "relative_intensity": null, "raman_active": true, "kinetic_energy": "O 55%, Al 21%, Si 19%"}, {"frequency_cm-1": 436, "symmetry": "Au", "relative_intensity": null, "raman_active": false, "kinetic_energy": "O 66%, Al 26%"}, {"frequency_cm-1": 437, "symmetry": "B1u (∥ c)", "relative_intensity": 64, "raman_active": false, "kinetic_energy": "O 48%, Al 43%"}, {"frequency_cm-1": 444, "symmetry": "B3g", "relative_intensity": null, "raman_active": true, "kinetic_energy": "O 90%"}, {"frequency_cm-1": 454, "symmetry": "B3u (∥ a)", "relative_intensity": 38, "raman_active": false, "kinetic_energy": "O 58%, Al 27%"}, {"frequency_cm-1": 455, "symmetry": "Ag", "relative_intensity": null, "raman_active": true, "kinetic_energy": "O 71%"}, {"frequency_cm-1": 457, "symmetry": "B2u (∥ b)", "relative_intensity": 31, "raman_active": false, "kinetic_energy": "Al 54%, O 30%"}, {"frequency_cm-1": 473, "symmetry": "B2u (∥ b)", "relative_intensity": 45, "raman_active": false, "kinetic_energy": "O 54%, Al 32%"}, {"frequency_cm-1": 473, "symmetry": "B3u (∥ a)", "relative_intensity": 9, "raman_active": false, "kinetic_energy": "O 47%, Si 20%, Al 19%"}, {"frequency_cm-1": 474, "symmetry": "B2g", "relative_intensity": null, "raman_active": true, "kinetic_energy": "O 77%, Al 17%"}, {"frequency_cm-1": 474, "symmetry": "B3g", "relative_intensity": null, "raman_active": true, "kinetic_energy": "O 58%, Al 31%"}, {"frequency_cm-1": 484, "symmetry": "B3g", "relative_intensity": null, "raman_active": true, "kinetic_energy": "Al 65%, F 17%"}, {"frequency_cm-1": 484, "symmetry": "B1u (∥ c)", "relative_intensity": 5, "raman_active": false, "kinetic_energy": "O 61%, F 20%"}, {"frequency_cm-1": 488, "symmetry": "Au", "relative_intensity": null, "raman_active": false, "kinetic_energy": "Al 48%, O 38%"}, {"frequency_cm-1": 492, "symmetry": "Au", "relative_intensity": null, "raman_active": false, "kinetic_energy": "O 62%, Al 18%"}, {"frequency_cm-1": 493, "symmetry": "Ag", "relative_intensity": null, "raman_active": true, "kinetic_energy": "Al 54%, O 33%"}, {"frequency_cm-1": 498, "symmetry": "B2g", "relative_intensity": null, "raman_active": true, "kinetic_energy": "Al 49%, O 33%"}, {"frequency_cm-1": 498, "symmetry": "B1g", "relative_intensity": null, "raman_active": true, "kinetic_energy": "O 68%"}, {"frequency_cm-1": 507, "symmetry": "B1u (∥ c)", "relative_intensity": 29, "raman_active": false, "kinetic_energy": "O 52%, Si 37%"}, {"frequency_cm-1": 513, "symmetry": "B1g", "relative_intensity": null, "raman_active": true, "kinetic_energy": "O 59%, Al 36%"}, {"frequency_cm-1": 520, "symmetry": "Ag", "relative_intensity": null, "raman_active": true, "kinetic_energy": "O 47%, Al 33%"}, {"frequency_cm-1": 529, "symmetry": "B2u (∥ b)", "relative_intensity": 3, "raman_active": false, "kinetic_energy": "Al 44%, O 43%"}, {"frequency_cm-1": 536, "symmetry": "B1g", "relative_intensity": null, "raman_active": true, "kinetic_energy": "O 52%, Al 39%"}, {"frequency_cm-1": 546, "symmetry": "B2g", "relative_intensity": null, "raman_active": true, "kinetic_energy": "O 37%, Al 31%, Si 23%"}, {"frequency_cm-1": 554, "symmetry": "B3u (∥ a)", "relative_intensity": 5, "raman_active": false, "kinetic_energy": "Al 39%, O 38%, F 16%"}, {"frequency_cm-1": 560, "symmetry": "B2u (∥ b)", "relative_intensity": 13, "raman_active": false, "kinetic_energy": "O 75%"}, {"frequency_cm-1": 563, "symmetry": "Ag", "relative_intensity": null, "raman_active": true, "kinetic_energy": "Al 47%, O 34%"}, {"frequency_cm-1": 564, "symmetry": "Au", "relative_intensity": null, "raman_active": false, "kinetic_energy": "O 63%"}, {"frequency_cm-1": 582, "symmetry": "B2g", "relative_intensity": null, "raman_active": true, "kinetic_energy": "O 66%, Al 24%"}, {"frequency_cm-1": 585, "symmetry": "B1u (∥ c)", "relative_intensity": 4, "raman_active": false, "kinetic_energy": "Al 74%, O 18%"}, {"frequency_cm-1": 591, "symmetry": "B3u (∥ a)", "relative_intensity": 10, "raman_active": false, "kinetic_energy": "Al 52%, O 28%"}, {"frequency_cm-1": 592, "symmetry": "B3g", "relative_intensity": null, "raman_active": true, "kinetic_energy": "O 67%, Al 21%"}, {"frequency_cm-1": 603, "symmetry": "B1g", "relative_intensity": null, "raman_active": true, "kinetic_energy": "F 57%, O 24%, Al 18%"}, {"frequency_cm-1": 607, "symmetry": "B3u (∥ a)", "relative_intensity": 55, "raman_active": false, "kinetic_energy": "O 36%, F 25%, Al 24%"}, {"frequency_cm-1": 611, "symmetry": "B2u (∥ b)", "relative_intensity": 44, "raman_active": false, "kinetic_energy": "O 72%"}, {"frequency_cm-1": 615, "symmetry": "Ag", "relative_intensity": null, "raman_active": true, "kinetic_energy": "F 56%, Al 28%"}, {"frequency_cm-1": 618, "symmetry": "B1u (∥ c)", "relative_intensity": 30, "raman_active": false, "kinetic_energy": "F 53%, Al 28%"}, {"frequency_cm-1": 620, "symmetry": "Au", "relative_intensity": null, "raman_active": false, "kinetic_energy": "F 48%, O 30%, Al 20%"}, {"frequency_cm-1": 634, "symmetry": "B2g", "relative_intensity": null, "raman_active": true, "kinetic_energy": "Al 45%, O 33%"}, {"frequency_cm-1": 640, "symmetry": "B3g", "relative_intensity": null, "raman_active": true, "kinetic_energy": "O 65%, F 19%"}, {"frequency_cm-1": 645, "symmetry": "Ag", "relative_intensity": null, "raman_active": true, "kinetic_energy": "O 42%, Al 36%, Si 20%"}, {"frequency_cm-1": 678, "symmetry": "B2u (∥ b)", "relative_intensity": 0, "raman_active": false, "kinetic_energy": "F 65%, O 25%"}, {"frequency_cm-1": 687, "symmetry": "B3g", "relative_intensity": null, "raman_active": true, "kinetic_energy": "F 52%, O 26%, Al 21%"}, {"frequency_cm-1": 691, "symmetry": "Au", "relative_intensity": null, "raman_active": false, "kinetic_energy": "O 64%, Al 26%"}, {"frequency_cm-1": 692, "symmetry": "B2g", "relative_intensity": null, "raman_active": true, "kinetic_energy": "F 57%, Al 23%"}, {"frequency_cm-1": 706, "symmetry": "B3u (∥ a)", "relative_intensity": 0, "raman_active": false, "kinetic_energy": "F 40%, O 25%, Al 24%"}, {"frequency_cm-1": 710, "symmetry": "B1u (∥ c)", "relative_intensity": 2, "raman_active": false, "kinetic_energy": "O 71%, Al 25%"}, {"frequency_cm-1": 711, "symmetry": "B1g", "relative_intensity": null, "raman_active": true, "kinetic_energy": "O 72%, Al 18%"}, {"frequency_cm-1": 859, "symmetry": "B3u (∥ a)", "relative_intensity": 92, "raman_active": false, "kinetic_energy": "O 62%, Si 38%", "motion": "stretches Si–O"}, {"frequency_cm-1": 860, "symmetry": "Ag", "relative_intensity": null, "raman_active": true, "kinetic_energy": "O 62%, Si 38%", "motion": "stretches Si–O"}, {"frequency_cm-1": 865, "symmetry": "B2u (∥ b)", "relative_intensity": 100, "raman_active": false, "kinetic_energy": "O 60%, Si 40%", "motion": "stretches Si–O"}, {"frequency_cm-1": 865, "symmetry": "Au", "relative_intensity": null, "raman_active": false, "kinetic_energy": "O 59%, Si 40%", "motion": "stretches Si–O"}, {"frequency_cm-1": 877, "symmetry": "B1u (∥ c)", "relative_intensity": 82, "raman_active": false, "kinetic_energy": "O 61%, Si 38%", "motion": "stretches Si–O"}, {"frequency_cm-1": 897, "symmetry": "B1u (∥ c)", "relative_intensity": 17, "raman_active": false, "kinetic_energy": "O 87%", "motion": "stretches Si–O"}, {"frequency_cm-1": 908, "symmetry": "B2g", "relative_intensity": null, "raman_active": true, "kinetic_energy": "O 75%, Si 15%", "motion": "stretches Si–O"}, {"frequency_cm-1": 919, "symmetry": "B3u (∥ a)", "relative_intensity": 6, "raman_active": false, "kinetic_energy": "O 86%", "motion": "stretches Si–O"}, {"frequency_cm-1": 925, "symmetry": "Ag", "relative_intensity": null, "raman_active": true, "kinetic_energy": "O 96%", "motion": "stretches Si–O"}, {"frequency_cm-1": 931, "symmetry": "B2g", "relative_intensity": null, "raman_active": true, "kinetic_energy": "O 82%, Si 16%", "motion": "stretches Si–O"}, {"frequency_cm-1": 940, "symmetry": "Ag", "relative_intensity": null, "raman_active": true, "kinetic_energy": "O 71%, Si 28%", "motion": "stretches Si–O"}, {"frequency_cm-1": 942, "symmetry": "B3u (∥ a)", "relative_intensity": 5, "raman_active": false, "kinetic_energy": "O 67%, Si 28%", "motion": "stretches Si–O"}, {"frequency_cm-1": 986, "symmetry": "B3g", "relative_intensity": null, "raman_active": true, "kinetic_energy": "O 63%, Si 33%", "motion": "stretches Si–O"}, {"frequency_cm-1": 1003, "symmetry": "B1u (∥ c)", "relative_intensity": 8, "raman_active": false, "kinetic_energy": "O 64%, Si 34%", "motion": "stretches Si–O"}, {"frequency_cm-1": 1010, "symmetry": "B1g", "relative_intensity": null, "raman_active": true, "kinetic_energy": "O 62%, Si 36%", "motion": "stretches Si–O"}, {"frequency_cm-1": 1012, "symmetry": "B2g", "relative_intensity": null, "raman_active": true, "kinetic_energy": "O 61%, Si 32%", "motion": "stretches Si–O"}]}, "structure": {"cell": {"a": 8.796, "b": 8.392, "c": 4.652}, "sites": [["Al", "8d", 0.1306, 0.0829, 0.0966], ["Si", "4c", 0.4402, 0.25, 0.8976], ["O", "4c", 0.0317, 0.25, 0.296], ["O", "4c", 0.2559, 0.25, 0.9578], ["O", "8d", 0.0108, 0.5922, 0.2107], ["F", "8d", 0.2476, 0.5569, 0.9023]], "relaxed_in": "r²SCAN", "starting_structure": "a measured one from the Crystallography Open Database"}, "ground_state": {"method": "r²SCAN", "program": "dft", "energy_above_hull_meV_per_atom": 0, "magnetic_order": "none"}, "notes_on_the_results": {"notes": ["The second strongest line, at 859 cm⁻¹, is 92% as strong as the strongest, so a small error could make them change places.", "The Born charges, as means over directions and each element's atoms, are 3.04 for Al, 3.28 for Si, −1.78 for O and −1.11 for F. A line's dipole needn't follow from the mean Born charges, since their principal values run from −2.55 to −1.17 for O and from −1.59 to −0.82 for F."]}, "run_times": {"this_property": ["r²SCAN DFPT Γ-point phonons, permittivity and Born charges with their ground state (36 atoms, 45 k-points, further k-points of its own for the field's response): 70 s on 16 vCPUs (AMD EPYC)."]}}